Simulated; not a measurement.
{"formula": "AuZn2Sn", "space_group": "Cm", "property": "Mössbauer parameters", "of": {"nucleus": "119Sn"}, "method": {"name": "r²SCAN", "program": "dft", "known_error": "In our tests its isomer shifts missed 27 measured ones by 0.12 mm/s on average, and its splittings were typically a quarter off, and too large for tin(II)."}, "notes": ["The parameters are for atoms at rest. Velocities are for the γ ray of 23.87 keV. The splitting has the sign of eQVzz, for the excited level's tabulated quadrupole moment Q of −132 mb (Stone, IAEA, INDC(NDS)-0833, 2021).", "The isomer shift is against CaSnO₃ or SnO₂, from the density at the nucleus by a straight line that is fitted to the measured shifts of 27 sites. How well it ranks similar crystals hasn't been tested.", "Spin–orbit coupling is left out, which can move the gradients at and beside Au and Sn. In our tests it moved some heavy elements' by next to nothing, and Bi's in Bi₂Se₃ by over half.", "Where the asymmetry is near 1, the signs and Vzz's axis say little.", "The remaining notes are on the crystal's structure and ground state.", "r²SCAN puts grey tin, the reference for Sn, about 0.1 eV per atom too far below white tin, the metal (against the real difference in Mehl et al., arXiv:2010.07168). So a metal's formation energy can be about 0.1 eV too high for each Sn atom, as our fit to measured intermetallics also finds, with a wide scatter. That changes its energy above the hull only where elemental Sn is a competing phase."], "structure": {"cell": {"a": 7.433, "b": 4.489, "c": 4.977, "beta": 107.98}, "sites": [["Au", "2a", 0, 0, 0], ["Zn", "2a", 0.3749, 0, 0.1652], ["Zn", "2a", 0.5392, 0, 0.7468], ["Sn", "2a", 0.7851, 0, 0.423]], "relaxed_in": "r²SCAN", "starting_structure": "a calculated one from the Alexandria database"}, "values": {"sites": {"Sn": {"isomer_shift_mm_per_s": 2.36, "quadrupole_splitting_mm_per_s": -0.97, "Vzz_1e21_V_per_m2": 10.4, "asymmetry": 0.88, "Vzz_axis": "at 82° to its shortest bond (to Zn)"}}}, "ground_state": {"method": "r²SCAN", "program": "dft", "energy_above_hull_meV_per_atom": 138, "magnetic_order": "none"}, "notes_on_the_results": {"notes": ["By Löwdin's projections, Sn's valence shell holds 1.79 s and 3.35 p electrons, of which the p orbital along the axis of Vzz holds 1.03 electrons, and the two across it 1.16 each on average. These counts move charge from anions to cations, so they compare only between sites with like neighbours, and to about 0.03 electron. In our tests an imbalance of under 0.2 electron followed the gradient poorly. In a few test crystals an s electron was worth about +3.6 mm/s of shift, and a p electron −0.4."]}, "run_times": {"this_property": ["r²SCAN single point with electric field gradients, 2 runs (4 atoms): 19 s (5,184 k-points) and 51 s (12,844 k-points) on 16 vCPUs (AMD EPYC).", "r²SCAN single point (4 atoms, 2,700 k-points): 16 s on 16 vCPUs (AMD EPYC).", "Together these used 23 vCPU-minutes."]}}